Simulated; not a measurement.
{"formula": "Y2SiO5", "space_group": "P2_1/c", "property": "point defect", "of": {"defect": "Fe on Y's site", "site": ["Y", "4e", 0.0268, 0.1253, 0.2325]}, "method": {"name": "HSE06 supercell at one k-point, with the atoms held where r²SCAN left them after a search in PBEsol, and corrected for its size", "program": "VASP 6.6.1, with our DFT code for the band gap and the permittivities, and pydefect 0.10.1 for the correction", "known_error": "Twelve levels of V to Ni in five semiconductors, none an oxide or halide, lay 0.2 eV too near the valence band on average and up to 0.75."}, "notes": ["The remaining notes are on the crystal's structure and ground state.", "The gap in r²SCAN is typically 20 to 30% too narrow, by our tests."], "caution": "Some of these results are doubtful; see the notes after them.", "structure": {"cell": {"a": 9.051, "b": 6.872, "c": 6.689, "beta": 106.13}, "sites": [["Y", "4e", 0.0268, 0.1253, 0.2325], ["Y", "4e", 0.3763, 0.1394, 0.0621], ["Si", "4e", 0.2995, 0.5884, 0.0277], ["O", "4e", 0.1153, 0.6352, 0.9922], ["O", "4e", 0.1139, 0.119, 0.94], ["O", "4e", 0.292, 0.0713, 0.3404], ["O", "4e", 0.3747, 0.0487, 0.728], ["O", "4e", 0.3961, 0.7188, 0.5216]], "relaxed_in": "r²SCAN", "starting_structure": "a calculated one from the Open Quantum Materials Database"}, "values": {"host_band_gap_eV": 6.52, "stable_charges": [2, 1, 0, -1, -2], "transition_levels": [{"charges": "+2/+1", "above_valence_band_eV": 0.22, "below_conduction_band_eV": 6.3}, {"charges": "+1/0", "above_valence_band_eV": 0.4, "below_conduction_band_eV": 6.12}, {"charges": "0/-1", "above_valence_band_eV": 2.99, "below_conduction_band_eV": 3.53}, {"charges": "-1/-2", "above_valence_band_eV": 5.86, "below_conduction_band_eV": 0.66}]}, "ground_state": {"method": "r²SCAN", "program": "our DFT code", "energy_above_hull_meV_per_atom": 12, "magnetic_order": "none"}, "notes_on_the_results": {"notes": ["Charges from +3 to −3 were calculated, in a supercell of 64 atoms whose images lie 9.6 Å apart. There, at one mean-value k-point, away from Γ, VASP relaxed 37 defect structures with PBEsol, and then, with r²SCAN, the best at each charge that the defect held. A relaxation stops, often at its first step in the second functional, once it is predicted to gain under 4 meV more in the first or 8 meV in the second, and that gain is counted. One that runs out of steps may have up to 50 meV left. The size correction (after Kumagai and Oba) uses a static permittivity of 12.0 to 13.8 by axis. Of two sites it is on the one that is lowest at a charge of −1, by 0.40 eV in PBEsol. Its other charges were started only there, and on another site its levels may differ.", "VASP then ran HSE06 on seven of the defect's structures and on the perfect cell, with the atoms held. Those are the states that were stable in r²SCAN or might become so, and the hybrid hasn't tested any other charge. The valence-band top is the perfect cell's highest level, moved by r²SCAN's step from its k-point to the true top, and the gap of 6.5 eV is HSE06's by our DFT code.", "As the Fermi level rises through the gap, the defect's charge goes from +2 to +1, then 0, then −1, then −2. (+2/+1) lies 0.22 eV above the valence-band top and 6.30 eV below the conduction-band bottom. (+1/0) lies 0.40 eV above the valence-band top and 6.12 eV below the conduction-band bottom. (0/−1) lies 2.99 eV above the valence-band top and 3.53 eV below the conduction-band bottom. (−1/−2) lies 5.86 eV above the valence-band top and 0.66 eV below the conduction-band bottom.", "Counting from the valence-band top, the study from r²SCAN's energies, in the same gap, has (+3/+2) at 0.03 eV; (+2/+1) at 0.87 eV; (+1/0) at 1.08 eV; (0/−1) at 3.41 eV; (−1/−2) at 5.52 eV; (−2/−3) at 6.42 eV.", "At a charge of −1, with four unpaired electrons and 95% of the atoms' spin on one Fe, it has 5 O at 2.06 to 2.27 Å, where Y had 7 O at 2.23 to 2.52 Å (of which 2 O are now 3.06 to 3.10 Å away), and lies 0.4 Å off the site. At a charge of −2, with three unpaired electrons and 95% of the atoms' spin on one Fe, it has 4 O at 2.00 to 2.34 Å, where Y had 7 O at 2.23 to 2.52 Å (of which 3 O are now 2.92 to 3.42 Å away), and lies 0.8 Å off the site. At a charge of 0, with five unpaired electrons and 87% of the atoms' spin on one Fe, it has 5 O at 1.92 to 2.15 Å, where Y had 7 O at 2.23 to 2.52 Å (of which 2 O are now 3.10 to 3.13 Å away), and lies 0.4 Å off the site. At a charge of +1, with four unpaired electrons and 89% of the atoms' spin on one Fe, it has 5 O at 1.79 to 2.02 Å, where Y had 7 O at 2.23 to 2.52 Å (of which 2 O are now 3.13 to 3.25 Å away), and lies 0.4 Å off the site. At a charge of +2, with three unpaired electrons and 88% of the atoms' spin on one Fe, it has 5 O at 1.72 to 2.04 Å, where Y had 7 O at 2.23 to 2.52 Å (of which 2 O are now 3.32 Å away), and lies 0.6 Å off the site, and one O atom has moved 0.7 Å towards the defect's site.", "Where Fe has a partly filled d or f shell, its levels are less sure, since its structures and spins are r²SCAN's, and a hybrid too can misplace such a shell. That near the valence-band top, and at so high a charge, (+2/+1) may not lie in the gap at all, given the error of the correction for the cell's size.", "Places off the site weren't searched at a charge of −1, and so small an ion may lie lower at one. Only the nearest neighbours are listed, so longer bonds may be left out.", "The charge +1 is stable by only 0.09 eV, which is within this method's error, so it may not be stable at all. In the study in r²SCAN, the last hole at a charge of +2 and +1 is bound hardly more deeply, if at all, than one that traps itself in the perfect crystal, which gains 0.96 eV with its self-interaction avoided. So it may belong or pass to the host, and those charges may not be stable. HSE06 often makes so wide a gap too narrow, by a few tenths of an eV or, in the widest, by over 2 eV, so levels may lie further from one edge or both than is given, and one just inside the true gap may be missed.", "The remaining notes are on the crystal's structure and ground state.", "The crystal lies 12 meV per atom above another structure of this formula, a measured one (COD 1542007) in space group C2/c."]}, "run_times": {"this_property": ["Our DFT code, r²SCAN single point (32 atoms, 24 k-points): 12 s on 4 vCPUs (AMD EPYC).", "Our DFT code, HSE06 single point with band energies (32 atoms, 18 k-points, bands at 2 k-points): 91 s on 16 vCPUs (AMD EPYC).", "Our DFT code, r²SCAN single point with band energies (32 atoms, 54 k-points, bands at 4 k-points): 13 s on 16 vCPUs (AMD EPYC).", "Our DFT code, r²SCAN DFPT Γ-point phonons, permittivity and Born charges with their ground state (32 atoms, 24 k-points, further k-points of its own for the field's response): 72 s on 16 vCPUs (AMD EPYC).", "pydefect, finite-size charge corrections, 44 runs: 2 to 3 s each on 4 vCPUs, summing to 1.8 min.", "Its runs, timed or not, include those on the perfect crystal, and the semilocal search for the defect's structures."]}}